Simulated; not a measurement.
{"formula": "Ti3Ir", "space_group": "Pm-3n", "property": "surface energy and work function", "of": {"face": "(1 0 0)", "termination": "half a plane of Ti2Ir, with Ti at 1.25 Å beneath it as cut"}, "method": {"name": "r²SCAN on a slab", "program": "dft", "known_error": "In our r²SCAN tests on four faces of Fe and Ni, work functions were 0.25 to 1.0 eV too low, and Fe's mean surface energy matched measurement; other magnets' are untested."}, "notes": ["The slab was started in the crystal's magnetic order, and no other was tried at the face.", "The surface stress is rough: in our test on one face of a metal, it went from 0.8 to 1.9 N/m with the mesh and the thickness.", "The moments are sizes, for each element's outermost atoms, however deep those lie. Each is within a sphere whose radius is about 0.4 of its atom's shortest bond, so a change in that bond at the face changes the value by that alone.", "The cut leaves half of one plane on each side, and a face that ends in a whole plane can have very different values.", "The cut breaks 39.9 Ti–Ti (2.50 to 3.06 Å) and 24.0 Ti–Ir (2.80 Å) bonds per nm², for the two new faces together.", "The slab is bare and stoichiometric. A learned potential (PET-OMat) chose its cut and starting positions, from which r²SCAN relaxed it. A reconstruction may have been missed, and no other thickness was tried.", "The values leave out spin–orbit coupling."], "caution": "The crystal's structure or ground state is in some doubt; see the notes after the results.", "structure": {"cell": {"a": 5.004}, "sites": [["Ti", "6c", 0.25, 0, 0.5], ["Ir", "2a", 0, 0, 0]], "relaxed_in": "r²SCAN", "starting_structure": "a measured one from the Crystallography Open Database", "slab": {"atoms": 48, "thickness_A": 15.0, "surface_cell": {"a": 5.0, "b": 10.01, "gamma": 90.0}}}, "values": {"surface_energy_J_per_m2": 2.24, "work_function_eV": 3.83, "tensile_surface_stress_averaged_over_directions_N_per_m": 1.3, "outer_atoms_move_out_from_slab_middle_A": {"Ti": -0.28, "Ir": -0.3}, "moment_within_spheres_of_topmost_atoms_μB": {"Ti": 0.07}, "their_moment_within_spheres_in_the_crystal_μB": {"Ti": 0.3}}, "ground_state": {"method": "r²SCAN", "program": "dft", "energy_above_hull_meV_per_atom": 0, "magnetic_order": "ferrimagnetic", "kind_of_order_is_decided_in_this_method": false}, "notes_on_the_results": {"notes": ["Another cut of this face gives 2.28 J/m², as the mean of its two sides.", "The remaining notes are on the crystal's structure and ground state.", "The magnetic order is undecided, since the lowest states are too close to rank with confidence. DFT often gives a metal weak moments that the real one lacks, so this one's may not be real."]}, "run_times": {"this_property": ["The learned potential PET-OMat, first guess at the structure, which DFT may not use (8 atoms): 7 s on 4 vCPUs (Intel Xeon).", "The learned potential PET-OMat, screening and relaxations of candidate slabs, 4 runs (at most 96 atoms): from 44 s (1 face) to 90 s (8 faces) on 16 vCPUs, summing to 3.8 min.", "r²SCAN relaxation in a fixed cell, 4 runs (spin-polarised, cell with vacuum): from 4.4 min (24 atoms, 48 k-points, 5 steps) to 46 min (48 atoms, 32 k-points, 6 steps) on 16 vCPUs, summing to 1.8 h.", "r²SCAN relaxation in a fixed cell (32 atoms, 36 k-points, spin-polarised, cell with vacuum, 6 steps): 2.2 h on 32 vCPUs (Intel Xeon).", "r²SCAN single point, 10 runs (spin-polarised): from 46 s (8 atoms, 1,573 k-points) to 19 min (32 atoms, 64 k-points, cell with vacuum) on 16 vCPUs, summing to 50 min.", "r²SCAN relaxation in a fixed cell, with its SCF unconverged, 3 runs (spin-polarised, cell with vacuum): from 35 min (32 atoms, 36 k-points) to 1.8 h (64 atoms, 18 k-points) on 16 vCPUs (Intel Xeon), summing to 3.2 h.", "r²SCAN relaxation in a fixed cell, out of memory (64 atoms, 18 k-points, spin-polarised, cell with vacuum): 2 s on 32 vCPUs (AMD EPYC).", "Together these used 163 vCPU-hours.", "These runs were for 6 cuts of its faces together."]}}